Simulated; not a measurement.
{"formula": "Ba3CaZn8", "space_group": "P3m1", "property": "plasma frequency and Fermi velocity", "method": {"name": "r²SCAN", "program": "The DFT code and BoltzTraP2 26.3.1", "known_error": "In our tests on 28 metals, its plasma frequencies missed the measured ones by 13% in the median and were mostly too high, most of all in the magnets Fe and FeSn, at 1.7 and 2.6 times the measured."}, "notes": ["BoltzTraP2 interpolated the bands from 696 irreducible k-points. The sums over the Fermi surface are at 300 K, without spin–orbit coupling. The plasma frequency is Drude's, unscreened. All electrons are taken to have one mean free path λ, which isn't calculated. Correlations that make electrons heavier are left out."], "values": {"plasma_frequency_eV": 3.17, "rms_fermi_velocity_1e5_m_per_s": 4.4, "resistivity_times_mean_free_path_1e-16_ohm_m2": 22.9, "lowest_plasma_frequency_eV": 2.72, "highest_plasma_frequency_eV": 3.38, "resistivity_times_mean_free_path_along_best_axis_1e-16_ohm_m2": 20.6, "resistivity_times_mean_free_path_along_worst_axis_1e-16_ohm_m2": 29.6}, "structure": {"cell": {"a": 6.075, "c": 8.898}, "sites": [["Ba", "1a", 0, 0, 0], ["Ba", "1a", 0, 0, 0.4046], ["Ba", "1b", "1/3", "2/3", 0.5033], ["Ca", "1b", "1/3", "2/3", 0.9125], ["Zn", "1c", "2/3", "1/3", 0.4469], ["Zn", "1c", "2/3", "1/3", 0.9501], ["Zn", "3d", 0.5205, 0.4795, 0.1961], ["Zn", "3d", 0.8111, 0.1889, 0.7042]], "relaxed_in": "r²SCAN", "starting_structure": "a calculated one from the Alexandria database"}, "ground_state": {"method": "r²SCAN", "program": "dft", "energy_above_hull_meV_per_atom": 73, "magnetic_order": "none"}, "notes_on_the_results": {"notes": ["The plasma frequency is 3.38 eV in the ab plane and 2.72 along c, with a root mean square of 3.17. On their own k-mesh, these sums have 0.47 states per eV and atom at the Fermi level.", "The resistivity times λ is 20.6 × 10⁻¹⁶ Ω m² in the ab plane and 29.6 along c, with a harmonic mean of 22.9."]}, "run_times": {"this_property": ["r²SCAN single point with band energies, 7 runs (12 atoms, 240 k-points): from 17 s (bands at 38 k-points) to 78 s (bands at 320 k-points) on 16 vCPUs (Intel Xeon), summing to 5.7 min.", "BoltzTraP2, band interpolation and Boltzmann transport, 4 runs (12 atoms, 8 bands): from 5 s (38 irreducible k-points) to 5 s (696 irreducible k-points) on 4 vCPUs (AMD EPYC), summing to 20 s.", "Together these used 92 vCPU-minutes."]}}